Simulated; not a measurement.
{"formula": "MnCu7", "space_group": "Fm-3m", "property": "Bader charges", "method": {"name": "r²SCAN, with Bader's analysis of the density", "program": "our DFT code", "known_error": "In our tests on over 100 crystals, our DFT code's and VASP's mean charges of an element differed by 0.01 e in the median, and by about 0.3 e at most, in perchlorates, where our DFT code's match a calculation with all the electrons."}, "notes": ["Sites are numbered by element in the order of the structure's list, and are given only where an element's atoms differ by 0.05 e or more.", "A Bader charge is not an oxidation state: in a salt it's usually smaller, and in an alloy it also counts how the atoms share the space.", "Our own script averages the atoms' charges, and gives any maximum of the density on a bond between two like atoms of a non-metal or metalloid to those atoms.", "Electrons between the atoms, as in an electride, count as an atom's unless the density has a maximum there.", "The remaining notes are on the crystal's structure and ground state.", "r²SCAN can give a metal moments that are too large, or that the real one lacks, and can choose the wrong order."], "caution": "The crystal's structure or ground state is in some doubt; see the notes after the results.", "values": {"mean_charges_e": {"Mn": 0.66, "Cu": -0.09}, "charges_of_unlike_sites_e": {"Cu1": 0.03, "Cu2": -0.11}, "mean_basin_volumes_Å3": {"Mn": 11.0, "Cu": 12.0}}, "structure": {"cell": {"a": 7.248}, "sites": [["Mn", "4a", 0, 0, 0], ["Cu", "4b", 0.5, 0.5, 0.5], ["Cu", "24d", 0, 0.25, 0.25]], "relaxed_in": "r²SCAN", "starting_structure": "an ordered model of a disordered alloy, made by putting other elements into a structure from the Materials Project or the Crystallography Open Database and relaxing it with the learned potential PET-OMat"}, "ground_state": {"method": "r²SCAN", "program": "our DFT code", "energy_above_hull_meV_per_atom": 37, "magnetic_order": "antiferromagnetic"}, "notes_on_the_results": {"notes": ["The remaining notes are on the crystal's structure and ground state.", "In its magnetic order, a distortion strains the crystal by up to 0.5%, which is averaged out in the structure that is given."]}, "run_times": {"this_property": ["Our DFT code, r²SCAN single point with Bader charges (16 atoms, 490 k-points, spin-polarised): 26 s on 16 vCPUs (AMD EPYC)."]}}